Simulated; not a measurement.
{"material": "amorphous La₂O₃", "defect": "Sr in place of La", "method": "These results are calculated by density functional theory, in the hybrid HSE06 unless a key names another functional. The film is modelled by 6 periodic cells, with no surface, which were chosen from 9 for a low energy and a wide gap. First the learned potential PET-MAD-S 1.6 quenched them from the melt at about 400 K/ps, with springs to keep hot anions from pairing. r²SCAN then aged each by keeping whichever of over 100 local disturbances lowered it, and r²SCAN+rVV10 relaxed it to zero stress. Plain r²SCAN then relaxed its atoms once more. Each site is a random La atom of a cell. The film only relaxes about the defect, and isn't melted or annealed with it, so an impurity that was there during growth may be bonded otherwise. Our plane-wave PAW DFT code relaxed each charge at fixed volume and spin, first in r²SCAN (500 eV) from distorted starts and from the neighbouring charges' structures, and then in HSE06 (450 eV) from the best of those, at Γ. Spin–orbit coupling and zero-point motion are left out. Charged cells have Kumagai and Oba's correction, and vertical levels that of Gake et al., both in our own code, with the film's dielectric constants from perturbation theory in r²SCAN, at Γ in one to three of its cells.", "known_error": "In our tests, mostly on vacancies, H and main-group guests in oxides and nitrides, a site's thermodynamic level in HSE06 moved by 0.05 eV in VASP at the same structures (root mean square), by 0.2 in a cell four times as large, and by 0.2 with 60% more starts, which moved a mean of six sites by 0.1. Most hardly moved, and a few by 1 eV or more. Those starts moved HSE06's vertical levels by 0.4 eV, and formation energies in both HSE06 and r²SCAN by 0.2, apart from two sites in Si₃N₄. Where we compared them, HSE06's gaps of such cells lay from about 1.5 eV under measured ones (SiO₂ and AlN) to about 1 over (Nb₂O₅), so whether a level near an edge is in a real film's gap isn't settled.", "check_against_measurements": "In HSE06, eleven vertical levels in amorphous oxides were 0.9 eV from measured absorption, photoemission and detrapping energies (root mean square), which misses our bar of 0.6, though an absorption also has the attraction that these leave out. The error in a change was 1.2 eV, against 2.1 for predicting none. HSE06's thermodynamic levels in two silicate glasses failed against redox potentials in melts: under 80% of pairs were in order, and changes were worse than predicting none. A melt compensates each charge and these cells don't, and the errors follow the defect's charge, by about 1 eV for each unit.", "definitions": "A level is the Fermi level at which two relaxed charges are equal in energy, whatever barrier lies between them. A vertical level keeps the atoms of its first charge, and has no attraction between electron and hole. Each method's edges are its own highest filled and lowest empty levels of the same cell with nothing added. They can be tail states, and they and the film's own traps can lie on the miscoordinated atoms that a fast quench leaves. U is the level at which a charge gains an electron less that at which it loses one. It is given only at sites where every carrier is on or beside the defect, and the spin on the Sr changes in both steps with no bond between anions made or broken, so its mean needn't be the difference of the mean levels. A carrier counts as spread if under about half of it lies in a sphere of 15 atoms' volume. So small a cell can't hold a shallow, hydrogen-like state. A state with no unpaired electron is spin-restricted. Each method has its own state of each charge, which is the lowest that it found, except that one with a spread carrier has to be 0.7 eV lower to count, and one with a carrier trapped elsewhere 0.5 eV. Charges that weren't tried can be lower, as the film itself can trap further carriers. A bond is any contact within 0.45 Å of the covalent radii's sum that no third atom bridges at over 80°. Formation energies have the Fermi level at the method's own valence edge, and exchange atoms with fcc Sr and double hcp La. They leave out what the glass itself gained, where undoing the defect shows a gain. If the Sr held all the change, its formal valence would be the charge plus 3. An atom's spin or share is that in its Voronoi cell.", "charges_tried": ["0", "−1"], "site": "6 of 6", "place_angstrom": [10.27, 8.8, 2.62], "bonds_of_the_La_that_was_there_in_r2scan": "O at 2.27, O at 2.38, O at 2.44, O at 2.47, O at 2.51, O at 2.91 Å", "the_host_cells_atoms_by_number_of_bonds_in_r2scan": {"La": {"5": 3, "6": 23, "7": 14, "8": 2}, "O": {"3": 3, "4": 44, "5": 16}}, "structure_before_relaxing_made_from_the_r2scan_host": {"lattice_angstrom": [[11.763, 0.133, 0.508], [0.148, 12.619, -0.641], [0.507, -0.644, 12.442]], "positions_angstrom": {"La1": [4.9, 6.65, 0.11], "La2": [3.25, 6.05, 3.95], "La3": [11.26, 0.66, 9.32], "La4": [2.39, 3.33, 6.77], "La5": [8.41, 4.09, 10.87], "La6": [2.24, -0.14, 11.68], "La7": [8.56, 5.63, 2.0], "La8": [11.44, 1.19, 5.77], "La9": [11.15, 10.33, 11.17], "La10": [7.39, 9.09, 0.15], "La11": [10.57, 4.49, 8.13], "La12": [5.77, 4.69, 7.75], "La13": [5.37, 11.52, 13.13], "La14": [9.02, 0.75, 11.76], "La15": [5.88, 3.0, 1.33], "La16": [10.83, 2.67, 1.48], "La17": [8.22, 11.24, 5.18], "La18": [4.63, 0.29, 8.05], "La19": [3.09, 0.0, 4.68], "La20": [10.42, 10.08, 7.62], "La21": [5.29, 2.91, 4.64], "La22": [7.67, 7.21, 9.2], "La23": [2.41, 2.78, 2.23], "La24": [2.46, 9.59, 0.31], "La25": [1.73, 9.49, 4.25], "La26": [8.2, 12.56, 1.99], "La27": [4.46, 2.84, 10.71], "La28": [0.79, 7.15, 7.1], "La29": [11.17, 6.83, 11.3], "La30": [8.42, 7.64, 5.76], "La31": [1.03, 3.37, 10.28], "La32": [7.15, 10.84, 9.11], "La33": [8.69, 2.94, 4.54], "La34": [11.38, 5.59, 4.7], "La35": [5.13, 8.79, 6.54], "La36": [3.19, 6.36, 9.71], "La37": [1.31, 6.09, 0.81], "La38": [11.7, 11.97, 2.15], "La39": [7.97, 1.79, 7.76], "La40": [2.54, 10.24, 7.99], "La41": [5.28, 9.07, 2.79], "O42": [1.47, 4.91, 2.9], "O43": [10.33, 1.34, 3.71], "O44": [7.55, 0.8, 4.77], "O45": [3.27, 7.17, 1.8], "O46": [4.41, 1.22, 3.04], "O47": [1.11, 7.24, 4.57], "O48": [9.79, 9.48, 5.41], "O49": [9.73, 9.42, 0.28], "O50": [0.74, 4.85, 6.16], "O51": [6.69, 0.79, 0.65], "O52": [1.86, 7.25, 11.5], "O53": [3.02, 7.94, 7.86], "O54": [6.02, 2.31, 9.01], "O55": [9.95, 2.95, 6.5], "O56": [3.56, 10.74, 2.41], "O57": [0.97, 1.09, 1.41], "O58": [6.95, 3.37, 6.25], "O59": [11.13, 8.57, 9.47], "O60": [6.77, 7.31, 1.73], "O61": [8.06, 9.31, 7.71], "O62": [3.36, 11.28, 6.01], "O63": [6.32, 3.8, 12.03], "O64": [1.75, 2.03, 4.67], "O65": [10.68, 6.77, 1.2], "O66": [4.11, 1.57, 6.24], "O67": [8.5, 3.43, 0.53], "O68": [10.13, 4.22, 3.13], "O69": [8.18, 4.81, 8.68], "O70": [12.67, 11.51, 9.62], "O71": [6.72, 9.39, 4.86], "O72": [3.74, 2.07, 0.28], "O73": [3.93, 10.87, 11.56], "O74": [0.88, 9.51, 6.49], "O75": [3.46, 4.86, 11.63], "O76": [0.66, 9.4, 2.09], "O77": [10.22, 12.44, 6.68], "O78": [3.91, 8.33, 4.59], "O79": [7.13, 3.88, 3.13], "O80": [4.99, 10.53, 8.24], "O81": [4.28, 4.15, 2.76], "O82": [9.38, 6.87, 3.82], "O83": [7.45, 9.13, 10.51], "O84": [1.0, 11.84, 3.81], "O85": [10.2, 6.61, 6.96], "O86": [9.74, 0.25, 0.97], "O87": [6.65, 10.83, 1.75], "O88": [8.63, 6.46, 11.32], "O89": [9.62, 11.54, 9.63], "O90": [4.85, 8.98, 0.29], "O91": [0.86, 3.81, 0.19], "O92": [3.5, 4.12, 8.79], "O93": [6.42, 6.92, 7.04], "O94": [0.72, 11.12, -0.45], "O95": [9.54, 11.03, 2.99], "O96": [9.22, 2.01, 9.71], "O97": [11.63, 1.48, 11.48], "O98": [3.16, 1.04, 9.76], "O99": [0.98, 5.73, 9.03], "O100": [10.74, 4.51, 10.67], "O101": [6.94, -0.33, 7.74], "O102": [5.66, 6.17, 9.94], "O103": [4.16, 4.63, 5.79], "O104": [12.28, 2.61, 8.56], "Sr105": [10.27, 8.8, 2.62]}}, "gap_in_hse06_ev": 4.62, "gap_in_r2scan_ev": 3.64, "levels": [{"charges": "0/−1", "above_valence_edge_in_hse06_ev": 0.68, "below_conduction_edge_in_hse06_ev": 3.94, "above_valence_edge_in_r2scan_ev": 0.07, "notes_on_hse06": ["Here the spin changes on the atoms beside the Sr, and hardly on the Sr itself."]}], "vertical_levels": [{"from_charge": "0", "to_charge": "−1", "above_valence_edge_in_hse06_ev": 2.45, "below_conduction_edge_in_hse06_ev": 2.17}], "states_in_hse06": [{"charge": "0", "unpaired_electrons": 1, "carriers": "on or beside the defect", "lowest_of_the_charges_tried_at_fermi_levels": "below 0.68 eV", "formation_energy_in_r2scan_ev": 3.66, "bonds_of_the_added_Sr": "O at 2.40, O at 2.48, O at 2.50, O at 2.52, O at 2.56, O at 2.91 Å", "atoms_with_most_spin": [{"atom": "O48", "spin": 0.5, "from_the_added_atom_angstrom": 2.9, "bonds": "La at 2.39, La at 2.43, La at 2.55, Sr at 2.91 Å"}, {"atom": "O95", "spin": 0.45, "from_the_added_atom_angstrom": 2.5, "bonds": "La at 2.33, Sr at 2.48, La at 2.51, La at 2.67 Å"}], "other_minima": [{"uncorrected_energy_over_this_in_hse06_ev": -0.31, "unpaired_electrons": 1, "carriers": "some trapped elsewhere in the film"}, {"uncorrected_energy_over_this_in_hse06_ev": 0.39, "unpaired_electrons": 1}], "unpaired_electrons_tried_in_either_method": [1], "starts": {"HSE06": 3, "r²SCAN": 9}, "largest_force_ev_per_angstrom": 0.032, "relaxed_positions_of_atoms_that_moved_over_0.15_angstrom": {"La17": [8.05, 11.26, 5.29], "La26": [8.3, 12.41, 2.03], "O48": [9.8, 9.65, 5.22], "O51": [6.77, 0.82, 0.88], "O61": [8.15, 9.43, 7.57], "O65": [10.69, 6.63, 1.07], "O76": [0.8, 9.47, 2.02], "O95": [9.58, 10.95, 3.32]}}, {"charge": "−1", "unpaired_electrons": 0, "lowest_of_the_charges_tried_at_fermi_levels": "above 0.68 eV", "formation_energy_in_r2scan_ev": 3.74, "correction_included_in_hse06_ev": 0.13, "bonds_of_the_added_Sr": "O at 2.40, O at 2.45, O at 2.50, O at 2.56, O at 2.61 Å", "unpaired_electrons_tried_in_either_method": [0], "starts": {"HSE06": 2, "r²SCAN": 8}, "largest_force_ev_per_angstrom": 0.02}]}